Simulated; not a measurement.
{"formula": "In2AlSb3", "space_group": "I-4m2", "property": "shifts of the vibrations at Γ with pressure", "method": {"name": "harmonic modes at Γ, from force constants by displacements in r²SCAN+rVV10, in cells with 2% less and more volume, with the shape and atoms relaxed", "program": "The DFT code, with our own scripts for the modes and their slopes", "known_error": "In our tests on 14 insulators without moments, half of 62 measured slopes, all under 10 cm⁻¹ per GPa, were met within 0.4, and nine in ten within 1.1."}, "notes": ["A Grüneisen parameter is −d ln ν/d ln V, and a slope is that times the frequency over the bulk modulus, both at zero pressure and 0 K.", "Under 50 cm⁻¹ neither a Grüneisen parameter nor a slope counts as a value, since a small error in the forces can change them much.", "In our tests, two codes' Grüneisen parameters differed by up to 0.15 for lines above 170 cm⁻¹, and mostly by up to 0.4 for those from 90 to 150, and none under 90 was compared. For a line near 90 cm⁻¹ that pressure softens fast, they were −5.9 and −4.4.", "Polar modes are taken at their transverse frequencies.", "The values leave out spin–orbit coupling.", "The remaining notes are on the crystal's structure and ground state.", "Without spin–orbit coupling, a narrow gap in r²SCAN+rVV10 of a compound of Sb, Te, Hg or Tl can be too wide as well as too narrow.", "With spin–orbit coupling a gap in r²SCAN+rVV10 is usually too narrow, so it needn't be nearer the real one than the gap without."], "values": {"highest_mode_slope_cm-1_per_GPa": 6.1, "highest_mode_gruneisen_parameter": 0.98, "least_gruneisen_parameter_of_modes_from_50_cm-1": -1.3, "modes": [{"frequency_cm-1": 40, "symmetry": "E", "allowed_in": "Raman and infrared", "gruneisen_parameter": null, "slope_cm-1_per_GPa": null, "kinetic_energy_and_motion": "In 54%, Sb 45%"}, {"frequency_cm-1": 56, "symmetry": "E", "allowed_in": "Raman and infrared", "gruneisen_parameter": -1.3, "slope_cm-1_per_GPa": -1.5, "kinetic_energy_and_motion": "Sb 71%, In 16%"}, {"frequency_cm-1": 111, "symmetry": "A1", "allowed_in": "Raman", "gruneisen_parameter": 1.2, "slope_cm-1_per_GPa": 2.6, "kinetic_energy_and_motion": "Sb 57%, In 43%"}, {"frequency_cm-1": 125, "symmetry": "B2", "allowed_in": "Raman and infrared", "gruneisen_parameter": 1.3, "slope_cm-1_per_GPa": 3.4, "kinetic_energy_and_motion": "Sb 85%"}, {"frequency_cm-1": 174, "symmetry": "E", "allowed_in": "Raman and infrared", "gruneisen_parameter": 1.51, "slope_cm-1_per_GPa": 5.3, "kinetic_energy_and_motion": "Sb 56%, In 44%; stretches In–Sb"}, {"frequency_cm-1": 179, "symmetry": "E", "allowed_in": "Raman and infrared", "gruneisen_parameter": 1.38, "slope_cm-1_per_GPa": 5.0, "kinetic_energy_and_motion": "Sb 51%, In 48%; stretches In–Sb"}, {"frequency_cm-1": 179, "symmetry": "A1", "allowed_in": "Raman", "gruneisen_parameter": 1.13, "slope_cm-1_per_GPa": 4.1, "kinetic_energy_and_motion": "In 57%, Sb 43%; stretches In–Sb"}, {"frequency_cm-1": 184, "symmetry": "B2", "allowed_in": "Raman and infrared", "gruneisen_parameter": 1.27, "slope_cm-1_per_GPa": 4.7, "kinetic_energy_and_motion": "In 53%, Sb 47%; stretches In–Sb"}, {"frequency_cm-1": 292, "symmetry": "E", "allowed_in": "Raman and infrared", "gruneisen_parameter": 1.57, "slope_cm-1_per_GPa": 9.2, "kinetic_energy_and_motion": "Al 82%, Sb 18%; stretches Al–Sb"}, {"frequency_cm-1": 312, "symmetry": "B2", "allowed_in": "Raman and infrared", "gruneisen_parameter": 0.98, "slope_cm-1_per_GPa": 6.1, "kinetic_energy_and_motion": "Al 91%; stretches Al–Sb"}], "bulk_modulus_GPa": 50, "percent_change_of_axes_for_1_percent_of_volume": {"a": 0.33, "c": 0.33}}, "structure": {"cell": {"a": 4.519, "c": 19.214}, "sites": [["In", "4e", 0, 0, 0.3365], ["Al", "2a", 0, 0, 0], ["Sb", "2c", 0, 0.5, 0.25], ["Sb", "4f", 0, 0.5, 0.5762]], "relaxed_in": "r²SCAN+rVV10", "starting_structure": "a calculated one, made by putting other elements into a structure from the Materials Project or the Crystallography Open Database and relaxing it with the learned potential PET-OMat"}, "ground_state": {"method": "r²SCAN+rVV10", "program": "dft", "energy_above_hull_meV_per_atom": 8, "magnetic_order": "none"}, "notes_on_the_results": {"notes": ["A separate calculation of its harmonic spectrum, by frozen waves, found no imaginary mode at its own wavevectors."]}, "run_times": {"this_property": ["r²SCAN+rVV10 relaxation in a fixed cell, 5 runs (6 atoms, 243 k-points): from 6 s (1 step) to 10 s (4 steps) on 16 vCPUs (AMD EPYC), summing to 39 s.", "r²SCAN+rVV10 finite-difference Γ-point phonons with their ground state, 4 runs (6 atoms): from 51 s (243 k-points) to 2.1 min (800 k-points) on 16 vCPUs (AMD EPYC), summing to 6.5 min.", "Together these used 1.9 vCPU-hours."]}}